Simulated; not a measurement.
{"formula": "CaAlSiO4(OH)", "space_group": "P2_12_12_1", "property": "Pockels effect", "method": {"name": "r²SCAN perturbation theory for χ⁽²⁾, the Raman tensors, the Born charges and the vibrations at Γ, in a clamped cell at 0 K and at low optical frequency", "program": "The DFT code, with our own scripts for combining those by Veithen, Gonze and Ghosez's formula", "known_error": "The error of these figures isn't known, since our tests against measurement counted no such run."}, "notes": ["The groups that contain hydrogen are held in one orientation here. In a real crystal such groups often turn or are disordered, which can average their share of the effect away.", "The remaining notes are on the crystal's structure and ground state.", "The gap in r²SCAN is typically 20 to 30% too narrow, by our tests."], "caution": "Some of these results are doubtful; see the notes after them.", "values": {"largest_r_pm_per_V": null, "largest_n3r_pm_per_V": null, "largest_n3r_over_the_permittivity_along_the_field_pm_per_V": null}, "structure": {"cell": {"a": 5.68, "b": 7.048, "c": 8.529}, "sites": [["Ca", "4a", 0.0297, 0.1376, 0.3361], ["Al", "4a", 0.243, 0.2612, 0.9951], ["H", "4a", 0.0189, 0.9777, 0.0081], ["Si", "4a", 0.0124, 0.6192, 0.8099], ["O", "4a", 0.0046, 0.1039, 0.0652], ["O", "4a", 0.0101, 0.9286, 0.5715], ["O", "4a", 0.0726, 0.7878, 0.9316], ["O", "4a", 0.2322, 0.1475, 0.79], ["O", "4a", 0.2417, 0.6122, 0.6924]], "relaxed_in": "r²SCAN", "starting_structure": "a measured one from the Crystallography Open Database"}, "ground_state": {"method": "r²SCAN", "program": "dft", "energy_above_hull_meV_per_atom": 0, "magnetic_order": "none"}, "notes_on_the_results": {"notes": ["This run failed a check, so its figures are only in these notes, as calculated, and aren't given as values. Most of the result comes from the ions, and a proton lies in a short hydrogen bond. Harmonic vibrations describe such a bond poorly, since they leave out the proton's zero-point motion and tunnelling.", "The electrons' response keeps r²SCAN's own gap, which is about 6.3 eV on its k-mesh, though a mesh can miss the band edges. The cell is clamped, as above its acoustic resonances, so the part that a piezoelectric strain adds is left out.", "r in pm/V, with its electrons' and its ions' parts in brackets, and x, y and z along a, b and c: r₅₂ = −0.05 (−0.02, −0.03), r₆₃ = +0.03 (−0.02, +0.06), r₄₁ = +0.03 (−0.02, +0.05), and symmetry gives the rest.", "The largest coefficient for any polarisation of the light and direction of the field is 0.05 pm/V, for light polarised at θ = 45° from z and φ = 0° from x, and a field along b. The clamped permittivity along that field is 9.25.", "Of that coefficient, taken as positive, the electrons give +0.02 pm/V and the ions +0.03. The ions' largest parts come from the vibrations at 283 cm⁻¹ (−0.09 pm/V, with its kinetic energy 91% on O), 223 cm⁻¹ (−0.06 pm/V, with 69% on Ca and 17% on O) and 251 cm⁻¹ (+0.06 pm/V, with 68% on O and 25% on Si).", "The electrons' refractive index n at low frequency is 1.716 for light polarised along a, 1.738 along b and 1.738 along c. A field E changes the refractive index n by −n³rE/2.", "The product n³r reaches 0.28 pm/V, for about the same light and field as r.", "The ratio of n³r to the clamped permittivity along the field reaches 0.03 pm/V, for about the same light and field as r.", "A proton lies in a short hydrogen bond, which harmonic vibrations describe poorly, so the ions' part is rough."]}, "run_times": {"this_property": ["r²SCAN DFPT Raman tensors and χ⁽²⁾ with their ground state (36 atoms, 18 k-points, 36-point k-mesh for the density and further k-points of its own for the field's response): 47 s on 16 vCPUs (AMD EPYC).", "r²SCAN DFPT Γ-point phonons, permittivity and Born charges with their ground state (36 atoms, 24 k-points, further k-points of its own for the field's response): 73 s on 16 vCPUs (AMD EPYC).", "Together these used 32 vCPU-minutes."]}}